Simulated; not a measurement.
{"formula": "TaRh2Pt6", "space_group": "P4_2/mnm", "property": "plasma frequency and Fermi velocity", "method": {"name": "r²SCAN", "program": "The DFT code and BoltzTraP2 26.3.1", "known_error": "In our tests on 28 metals, its plasma frequencies missed the measured ones by 13% in the median and were mostly too high, most of all in the magnets Fe and FeSn, at 1.7 and 2.6 times the measured."}, "notes": ["BoltzTraP2 interpolated the bands from 9112 irreducible k-points. The sums over the Fermi surface are at 300 K, without spin–orbit coupling. The plasma frequency is Drude's, unscreened. All electrons are taken to have one mean free path λ, which isn't calculated. Correlations that make electrons heavier are left out."], "structure": {"cell": {"a": 8.334, "c": 3.904}, "sites": [["Ta", "2a", 0, 0, 0], ["Rh", "4f", 0.339, 0.339, 0], ["Pt", "4g", 0.3378, 0.6622, 0], ["Pt", "8i", 0.0001, 0.6713, 0]], "relaxed_in": "r²SCAN", "starting_structure": "a calculated one from the Alexandria database"}, "values": {"plasma_frequency_eV": 4.87, "rms_fermi_velocity_1e5_m_per_s": 3.83, "resistivity_times_mean_free_path_1e-16_ohm_m2": 9.16, "lowest_plasma_frequency_eV": 4.72, "highest_plasma_frequency_eV": 4.95, "resistivity_times_mean_free_path_along_best_axis_1e-16_ohm_m2": 8.71, "resistivity_times_mean_free_path_along_worst_axis_1e-16_ohm_m2": 10.2}, "ground_state": {"method": "r²SCAN", "program": "dft", "energy_above_hull_meV_per_atom": 0, "magnetic_order": "none"}, "notes_on_the_results": {"notes": ["The plasma frequency is 4.95 eV in the ab plane and 4.72 along c, with a root mean square of 4.87. On their own k-mesh, these sums have 0.93 states per eV and atom at the Fermi level.", "The resistivity times λ is 8.71 × 10⁻¹⁶ Ω m² in the ab plane and 10.2 along c, with a harmonic mean of 9.16."]}, "run_times": {"this_property": ["r²SCAN single point with band energies, 34 runs (18 atoms, 160 k-points): from 11 s (bands at 42 k-points) to 81 s (bands at 320 k-points) on 16 vCPUs, summing to 25 min.", "BoltzTraP2, band interpolation and Boltzmann transport, 5 runs (18 atoms, 13 bands): from 7 s (42 irreducible k-points) to 15 s (1,290 irreducible k-points) on 4 vCPUs (Intel Xeon), summing to 47 s.", "BoltzTraP2, band interpolation and Boltzmann transport, 2 runs (18 atoms, 13 bands): 71 s (3,390 irreducible k-points) and 9.9 min (9,112 irreducible k-points) on 32 vCPUs (AMD EPYC).", "Together these used 13 vCPU-hours."]}}